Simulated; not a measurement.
{"conductor": "Al3Sc (L12)", "grain_boundary": "asymmetric 43.2° boundary (5 -8 4)/(-10 -2 1) (Σ35)", "series": ["Asymmetric high-angle grain boundaries in Al3Sc (L12)", "The asymmetric 43.2° boundary (5 -8 4)/(-10 -2 1) (Σ35) in cubic conductors"], "method_of_the_energies": "Plane-wave PAW DFT in our DFT code, at 0 K, without vibrations or spin–orbit coupling. The periodic cell has 300 atoms, and two boundaries about 15 Å apart, which an inversion makes alike. r²SCAN relaxed its atoms (to 0.015 eV/Å, on a coarser mesh, and without the program's test for saddles) and its third vector. The energies are single points on a mesh of 12 k-points in the whole zone, in a single layer along the normal, with a Gaussian smearing of 0.15 eV extrapolated to none, and with the search for lower electronic states on. Those in PBEsol and RPBE are on r²SCAN's structures, scaled evenly to each method's own bulk volume. The plane waves fade out smoothly around 450 eV in r²SCAN, 450 eV in PBEsol and 450 eV in RPBE. The boundary's energy is the excess over the perfect crystal, on the same k-points in the plane, so that much of their error cancels.", "method_of_the_resistance": "Landauer transmission at zero bias between two semi-infinite perfect crystals, from plane-wave PAW DFT in our DFT code, in r²SCAN, PBEsol and LAK (the meta-GGA of Lebeda, Aschebrock and Kümmel), all on one structure. The junction's potential comes from a slab of 452 atoms, with about 15 Å or more of each crystal, k-points that span 38 Å or more, a Gaussian smearing of 0.1 eV and no search for lower electronic states. Each crystal's potential comes from a bulk run of its own. The plane waves fade out smoothly around 330 eV in r²SCAN, 300 eV in PBEsol and 570 eV in LAK. The conductance per area, G, is averaged over the electrons' energies at 300 K, with the atoms at rest, and is summed over 32 inequivalent k-points in r²SCAN, on a fixed mesh of 10×6. With G₁ and G₂ the perfect crystals' ballistic conductances, the specific resistance is 1/G − (1/G₁ + 1/G₂)/2, a formula that takes the arriving electrons' directions to be randomised. 1 fΩ m² is 10⁻¹⁵ Ω m². The junction is one boundary of the periodic cell, cut midway to the next on each side, and not relaxed again. The program's second, refined self-consistent run was left out.", "structure_found_by": "Learned potentials only proposed the structures. 4 independent searches, and one more from their best, made 19,645 trials on the learned NEP89 and PET-MAD-XS, many with annealing, that varied the grains' slide and the boundary's number of atoms, and exchanged unlike atoms, at the crystal's own composition. The learned PET-MAD ranked the best, and another learned potential annealed the lowest again. r²SCAN relaxed 18 candidates, and this is the lowest that ended soundly, as the relaxation's mesh ranked them. No larger repeat was tried, and the search kept the boundary to a layer about 10 Å thick.", "tests": "These tests began from our usual meshes, which have a single layer of k-points along the normal. We tested one randomly drawn high-angle boundary in each of nine conductors, in r²SCAN. Grains about 1.7 times as thick changed the energy by at most 3%. Outside MoSi2, they changed the resistance by 4% in Cu and by under 2% in the rest. In six, 18 Å of each crystal in place of 11, and a finer sum over k-points, each changed the resistance by under 1%. MoSi2's changed by 7% with a longer slab and by 2% with a finer sum. Searches twice as long, from other seeds, changed the energy by at most 1.9% for eight boundaries in elemental metals and eight in compounds, but two of their resistances by 5 and 9%. For one boundary each in CoAl, RhAl, IrAl, NiSi and NiSi2, 22 Å of each crystal in place of 15 changed the resistance by at most 0.4%, though a crystal's potential had strayed by up to 0.5 eV. On 15 ordered grain boundaries in 11 conductors, 25 Å of each crystal in the slab changed the resistance by at most 0.5%. As a second code, SIESTA with TBtrans repeated 21 of our smaller general boundaries and faults in PBEsol, on the same structures and by the same formula. Of those, 9 had guests, and all were drawn at random. Our DFT code's whole resistance differed from SIESTA's by a median 0.9%, and by at most 19%.", "lab_check": "We found no usable measurement of the resistance of a boundary or fault in such a compound. On elemental metals' clean boundaries this method missed its lab check, as in earlier studies, since real polycrystals resisted up to several times as much. These energies haven't been compared with measurements.", "geometry": {"chosen": "At random, from the boundaries with unlike planes on the two sides that fit a small periodic cell, are turned by over 15° and lie over 10° from a symmetric one, leaving out those near Σ3 to Σ11. It stands for a general boundary, but isn't a draw from a real film's.", "lower grain": {"plane": "(5 -8 4)", "along_x": "[0 -1 -2]"}, "upper grain": {"plane": "(-10 -2 1)", "along_x": "[0 -1 -2]"}, "disorientation_deg": 43.2, "that_smallest_equivalent_rotation's_axis_from_the_boundary's_normal_deg": 38, "sigma": 35, "largest_strain_of_either_grain_in_the_plane_percent": 0.0, "r²SCAN_lattice_constants_A": [4.087, 4.087, 4.087]}, "energy_J_m2": {"r²SCAN": 1.13, "PBEsol": 1.12, "RPBE": 0.94}, "resistance": {"r²SCAN": {"specific_resistance_fOhm_m2": 1.85, "conductance_per_fOhm_m2": 0.2779, "perfect_crystal's_ballistic_conductance_per_fOhm_m2": {"lower grain": 0.562, "upper grain": 0.583}, "percent_of_channels_reflected": {"lower grain": 50.5, "upper grain": 52.4}, "percent_that_must_reflect_for_want_of_a_channel_at_the_same_wavevector_of_this_cell": {"lower grain": 3.0, "upper grain": 7.0}, "change_in_the_resistance_on_every_other_k_point_percent": -0.1}, "PBEsol": {"specific_resistance_fOhm_m2": 1.84, "conductance_per_fOhm_m2": 0.2794, "perfect_crystal's_ballistic_conductance_per_fOhm_m2": {"lower grain": 0.563, "upper grain": 0.586}, "percent_of_channels_reflected": {"lower grain": 50.4, "upper grain": 52.3}, "percent_that_must_reflect_for_want_of_a_channel_at_the_same_wavevector_of_this_cell": {"lower grain": 3.0, "upper grain": 7.0}, "change_in_the_resistance_on_every_other_k_point_percent": 0.0}, "LAK": {"specific_resistance_fOhm_m2": 1.87, "conductance_per_fOhm_m2": 0.2764, "perfect_crystal's_ballistic_conductance_per_fOhm_m2": {"lower grain": 0.561, "upper grain": 0.582}, "percent_of_channels_reflected": {"lower grain": 50.7, "upper grain": 52.5}, "percent_that_must_reflect_for_want_of_a_channel_at_the_same_wavevector_of_this_cell": {"lower grain": 3.0, "upper grain": 7.0}, "change_in_the_resistance_on_every_other_k_point_percent": -0.4}}, "its_range_across_methods_as_percent_of_their_mean": 1.7, "resistivity_that_one_such_boundary_across_a_line_every_10_nm_would_add_uOhm_cm": {"r²SCAN": 18.5, "PBEsol": 18.4, "LAK": 18.7}, "resistance_over_that_of_a_wall_that_scatters_every_electron_at_random": {"r²SCAN": 1.1, "PBEsol": 1.1, "LAK": 1.1}, "copper_by_the_same_methods": {"of": "the same boundary", "specific_resistance_fOhm_m2": {"r²SCAN": 0.178, "PBEsol": 0.177, "LAK": 0.183}, "this_one's_over_that": {"r²SCAN": 10, "PBEsol": 10, "LAK": 10}}, "another_form_of_this_boundary": {"about": "In r²SCAN, the highest form on which one of the searches ended, as the relaxation's mesh ranked them.", "energy_J_m2": 1.13, "specific_resistance_fOhm_m2": 1.96}, "the_boundary": {"about": "In r²SCAN, against the perfect crystal with as many atoms. An atom is disturbed if its dozen or so nearest neighbours lie, as a root mean square, over 0.29 Å from their places on either side, where one of the wrong element counts as missing.", "repeat's_area_A2": 171.1, "excess_volume_A3_per_A2": 0.53, "disturbed_atoms_per_nm2": 33.9, "thickness_of_their_layer_A": 7.8, "change_in_pairs_within_3.49_A_per_nm2": {"Al–Al": -9.9, "Al–Sc": -9.9, "Sc–Sc": 2.9}, "shortest_distances_A": {"Al–Al": {"here": 2.5, "in_the_bulk": 2.89}, "Al–Sc": {"here": 2.66, "in_the_bulk": 2.89}, "Sc–Sc": {"here": 3.19, "in_the_bulk": 4.09}}, "roomiest_hole's_distance_to_its_atoms_A": {"here": 2.41, "in_the_bulk": 2.04}}, "structure": {"repeat_in_the_plane_A": [[9.1379, 0.0, 0.0], [0.0, 18.7272, 0.0]], "lower_crystal": {"fills_the_heights_below_A": -0.1, "vectors_A": [[-9.1379, 0.0, 0.0], [0.0, -18.7272, 0.0], [3.6552, 4.4589, 0.3988]], "atoms_A": [["Sc", 7.31, 8.918, 0.798], ["Al", 4.569, 9.364, 0.0], ["Al", 5.483, 10.255, 2.592], ["Al", 6.397, 11.593, 0.199]]}, "atoms_between_A": [["Al", 4.569, 9.364, 0.0], ["Sc", 0.0, 0.0, 0.0], ["Al", 1.825, 2.231, 0.166], ["Al", 6.398, 11.592, 0.206], ["Sc", 3.657, 4.462, 0.37], ["Al", 8.225, 13.82, 0.422], ["Al", 5.485, 6.696, 0.575], ["Al", 0.905, 16.051, 0.627], ["Al", 2.737, 18.284, 0.791], ["Sc", 7.319, 8.925, 0.804], ["Al", 4.565, 1.782, 0.965], ["Al", 0.0, 11.149, 1.014], ["Al", 6.399, 4.012, 1.17], ["Sc", 1.827, 13.376, 1.222], ["Al", 8.231, 6.244, 1.385], ["Al", 3.656, 15.608, 1.425], ["Al", 0.921, 8.46, 1.6], ["Sc", 5.472, 17.84, 1.611], ["Al", 7.302, 1.323, 1.782], ["Al", 2.736, 10.688, 1.818], ["Sc", -0.007, 3.557, 1.978], ["Al", 4.573, 12.929, 2.014], ["Al", 1.827, 5.801, 2.183], ["Al", 6.41, 15.173, 2.235], ["Sc", 3.673, 8.023, 2.416], ["Al", 8.209, 17.39, 2.436], ["Al", 0.892, 0.879, 2.572], ["Al", 5.496, 10.257, 2.613], ["Al", 2.729, 3.114, 2.739], ["Sc", 7.309, 12.493, 2.829], ["Al", 4.564, 5.345, 2.954], ["Al", -0.009, 14.727, 3.043], ["Al", 6.435, 7.601, 3.187], ["Sc", 1.812, 16.951, 3.205], ["Al", 3.631, 0.451, 3.357], ["Al", 8.252, 9.818, 3.433], ["Sc", 5.476, 2.666, 3.543], ["Al", 0.915, 12.065, 3.631], ["Al", 7.335, 4.888, 3.774], ["Al", 2.726, 14.277, 3.803], ["Al", 4.557, 16.519, 4.009], ["Sc", 0.024, 7.14, 4.017], ["Al", 6.365, 0.001, 4.192], ["Al", 1.835, 9.359, 4.238], ["Al", 8.185, 2.18, 4.375], ["Sc", 3.669, 11.606, 4.38], ["Al", 0.912, 4.467, 4.568], ["Al", 5.533, 13.839, 4.659], ["Al", 2.733, 6.752, 4.866], ["Sc", 7.267, 16.111, 4.915], ["Al", 4.653, 8.945, 5.064], ["Al", 9.126, 18.261, 5.082], ["Sc", 1.773, 1.767, 5.103], ["Al", 6.408, 11.136, 5.265], ["Al", 3.627, 3.991, 5.298], ["Al", 8.259, 13.453, 5.446], ["Sc", 5.497, 6.243, 5.447], ["Al", 0.908, 15.605, 5.657], ["Al", 2.767, 17.888, 5.806], ["Al", 7.356, 8.508, 5.83], ["Al", 4.49, 1.324, 5.93], ["Sc", 0.026, 10.776, 6.031], ["Al", 6.399, 3.545, 6.182], ["Al", 1.821, 12.973, 6.215], ["Sc", 3.675, 15.148, 6.322], ["Al", 8.234, 5.729, 6.388], ["Al", 2.784, 10.021, 6.703], ["Sc", 7.165, 0.781, 6.822], ["Al", 9.012, 3.068, 6.85], ["Al", 4.571, 12.469, 6.929], ["Sc", 1.807, 5.298, 7.186], ["Al", 6.361, 14.743, 7.431], ["Al", 3.688, 7.611, 7.521], ["Al", 8.268, 16.923, 7.563], ["Al", 4.661, 4.971, 7.631], ["Al", 7.231, 12.274, 7.634], ["Al", 2.611, 2.555, 7.645], ["Al", 5.282, 17.309, 7.688], ["Sc", 0.552, 8.159, 7.852], ["Al", 0.918, 0.448, 7.897], ["Al", 2.113, 16.619, 8.015], ["Sc", 5.74, 9.865, 8.042], ["Al", 6.582, 7.037, 8.047], ["Sc", 0.165, 14.248, 8.264], ["Al", 4.7, 1.365, 8.583], ["Sc", 2.439, 11.74, 8.856], ["Al", 8.845, 10.737, 8.884], ["Al", 7.143, 2.598, 8.96], ["Al", 0.663, 3.412, 9.297], ["Al", 5.164, 12.482, 9.399], ["Al", 8.804, 5.897, 9.52], ["Sc", 4.196, 15.18, 9.571], ["Al", 3.301, 4.2, 9.577], ["Al", 6.103, 5.012, 9.757], ["Al", 2.369, 6.749, 9.809], ["Al", 7.05, 15.927, 9.83], ["Al", 5.028, 7.685, 10.117], ["Sc", 0.518, 17.168, 10.117], ["Al", 3.378, 17.86, 10.183], ["Al", 7.792, 8.549, 10.202], ["Sc", 6.175, -0.003, 10.383], ["Al", 1.499, 9.43, 10.461], ["Al", 8.846, 1.1, 10.588], ["Al", 4.216, 10.29, 10.675], ["Sc", 2.498, 1.805, 10.792], ["Al", 6.989, 11.197, 10.849], ["Al", 0.516, 12.19, 10.995], ["Al", 5.218, 2.753, 11.122], ["Al", 3.249, 13.035, 11.288], ["Sc", 7.942, 3.729, 11.417], ["Al", 6.112, 13.887, 11.452], ["Al", 8.815, 14.737, 11.532], ["Al", 1.511, 4.59, 11.598], ["Al", 2.399, 15.675, 11.803], ["Sc", 4.222, 5.484, 11.864], ["Al", 6.968, 6.378, 11.949], ["Al", 5.147, 16.534, 12.0], ["Sc", 0.546, 7.263, 12.101], ["Al", 7.885, 17.453, 12.242], ["Al", 3.286, 8.14, 12.333], ["Al", 1.539, 18.381, 12.437], ["Sc", 6.045, 8.991, 12.543], ["Al", 4.277, 0.498, 12.63], ["Al", 8.79, 9.921, 12.636], ["Al", 7.004, 1.413, 12.855], ["Sc", 2.389, 10.796, 12.897], ["Al", 5.143, 11.683, 13.039], ["Al", 0.624, 2.307, 13.074], ["Al", 3.334, 3.189, 13.296], ["Sc", 7.889, 12.563, 13.304], ["Al", 1.479, 13.455, 13.49], ["Al", 6.07, 4.102, 13.544], ["Sc", 4.223, 14.34, 13.68], ["Al", 8.811, 5.033, 13.746], ["Al", 6.986, 15.227, 13.828], ["Al", 2.388, 5.926, 13.951], ["Sc", 0.589, 16.129, 14.015], ["Al", 5.148, 6.811, 14.168], ["Al", 3.332, 17.017, 14.22], ["Al", 7.889, 7.706, 14.336], ["Sc", 6.08, 17.891, 14.427], ["Al", 1.469, 8.592, 14.532], ["Al", 8.823, 0.069, 14.641], ["Al", 4.219, 9.474, 14.731], ["Sc", 2.424, 0.962, 14.851], ["Al", 6.967, 10.358, 14.909], ["Al", 5.161, 1.857, 15.037], ["Al", 0.58, 11.241, 15.101], ["Sc", 7.903, 2.759, 15.279], ["Al", 3.319, 12.123, 15.302], ["Al", 1.496, 3.658, 15.488], ["Al", 6.065, 13.021, 15.488]], "upper_crystal": {"fills_the_heights_above_A": 15.588, "vectors_A": [[-9.1379, 0.0, 0.0], [0.0, -18.7272, 0.0], [-3.6552, 1.7835, 0.3988]], "atoms_A": [["Sc", 4.237, 4.549, 15.687], ["Al", 1.496, 3.658, 15.488], ["Al", 2.409, 5.887, 13.893], ["Al", 3.323, 3.212, 13.295]]}}, "notes_on_the_results": {"doubts": ["In r²SCAN another form, within 0.01 J/m² of this one, resists 6% more."]}, "run_times": ["r²SCAN relaxation of the bulk, in our DFT code (4 atoms): 6 s on 16 vCPUs (AMD EPYC).", "search for the boundary's low forms, on the learned potentials NEP89, PET-MAD-XS and PET-MAD, 5 runs: 7,582 to 7,675 s each on 32 vCPUs (AMD EPYC, Intel Xeon).", "anneals by molecular dynamics, and relaxations with a learned potential, and not DFT, 3 runs (300 to 324 atoms): 336 to 361 s each on one shared H100.", "r²SCAN relaxation of a form of the boundary, in our DFT code, 18 runs (300 to 328 atoms): 12 to 18 s each on one H100.", "r²SCAN single points of the grains' perfect crystals, in our DFT code, 2 runs (4 atoms): 7 to 12 s each on one H100.", "r²SCAN single point of the bicrystal, in our DFT code, 2 runs (300 atoms): 39 to 40 s each on one H100.", "PBEsol relaxation of the bulk, in our DFT code (4 atoms): 6 s on 16 vCPUs (AMD EPYC).", "PBEsol single point of the bicrystal, in our DFT code (300 atoms): 24 s on one H100.", "PBEsol single points of the grains' perfect crystals, in our DFT code (4 atoms): 13 s on one H100.", "RPBE relaxation of the bulk, in our DFT code (4 atoms): 6 s on 16 vCPUs (AMD EPYC).", "RPBE single point of the bicrystal, in our DFT code (300 atoms): 26 s on one H100.", "RPBE single points of the grains' perfect crystals, in our DFT code (4 atoms): 12 s on one H100.", "r²SCAN transmission in our DFT code, 2 runs (452 atoms): 168 to 182 s each on one H100.", "PBEsol transmission in our DFT code (452 atoms): 167 s on one H100.", "LAK transmission in our DFT code (452 atoms): 778 s on one H100."]}